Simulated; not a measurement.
{"formula": "SrAl2SnSi", "space_group": "P3m1", "property": "orbital make-up of the electronic states", "method": {"name": "r²SCAN, with Löwdin's projections of the states", "program": "our DFT code", "known_error": "In our tests on 61 crystals, our DFT code and VASP agreed within 0.05 eV on a centre and 1 point on a share nine times in ten, but another choice of orbitals often changes a share by 10 to 60% of itself, and typically moves a centre by 0.1 eV, or by 0.3 for an early metal's d and 0.7 for a metal's p."}, "notes": ["Our DFT code projects the states on free atoms' orbitals, made orthogonal by Löwdin's method, and our own script averages over energy, so counts and shares are approximate.", "A shell's centre is the mean energy of the middle 80% of its filled states, over all its element's atoms, and its marks are the means around their 10% and 90% points. Its count includes its share of the bonds, so a formally empty shell has one too.", "Energies are from the Fermi level, and states are counted down to −17 eV. A shell may have gaps between its marks, so its centre is a mean and needn't be a level. Weight in a distant band can pull a mark far out, and the centre too.", "Densities of states are of both spins, and are converged to about 5%, except beside narrow peaks and in dips. Those at the Fermi level are averaged over about 0.1 eV, so beside a steep edge they take in its tail.", "The rest of the states lies in shells that aren't named, such as most elements' outer s, or in no orbital, as between the atoms. Most metals' empty p shells aren't projected on, so their neighbours' counts and shares take in part of that weight.", "The empty d shell of Sr is projected on for the shares, and not for the counts.", "The d shell of Sr is wide enough to take in part of the neighbours' states, so its weight at the Fermi level can be too high.", "These states are calculated without spin–orbit coupling, which would split Sn 5p."], "values": {"filled_shells": {"Al 3p": {"electrons_per_atom": 1.9, "centre_eV": -4.26, "lower_mark_eV": -8.9, "upper_mark_eV": -1.4}, "Sn 5s": {"electrons_per_atom": 1.3, "centre_eV": -7.53, "lower_mark_eV": -9.7, "upper_mark_eV": -3.5}, "Sn 5p": {"electrons_per_atom": 3.4, "centre_eV": -2.48, "lower_mark_eV": -5.3, "upper_mark_eV": -0.8}, "Si 3p": {"electrons_per_atom": 3.5, "centre_eV": -2.89, "lower_mark_eV": -5.5, "upper_mark_eV": -1.1}}, "states_at_the_fermi_level_per_eV_per_atom": 0.16, "mean_states_per_eV_per_atom_in_ranges_from_the_fermi_level": {"−1.5 to 0 eV": 0.33, "−0.3 to 0 eV": 0.13, "0 to 0.3 eV": 0.17, "0 to 1.5 eV": 0.33}, "shares_at_the_fermi_level_percent": {"Sn 5p": 22, "Al 3p": 20, "Sr 4d": 19, "Si 3p": 12, "Sn 5s": 2, "the rest": 24}, "states_at_the_fermi_level_per_eV_per_atom_of_its_element": {"Sr 4d": 0.15, "Al 3p": 0.079, "Sn 5s": 0.013, "Sn 5p": 0.17, "Si 3p": 0.097}}, "structure": {"cell": {"a": 4.355, "c": 7.693}, "sites": [["Sr", "1a", 0, 0, 0], ["Al", "1b", "1/3", "2/3", 0.3499], ["Al", "1c", "2/3", "1/3", 0.5937], ["Sn", "1b", "1/3", "2/3", 0.7167], ["Si", "1c", "2/3", "1/3", 0.2612]], "relaxed_in": "r²SCAN", "starting_structure": "a calculated one from the Open Quantum Materials Database"}, "ground_state": {"method": "r²SCAN", "program": "our DFT code", "energy_above_hull_meV_per_atom": 54, "magnetic_order": "none"}, "notes_on_the_results": {"notes": ["Within 1.5 eV of the Fermi level the density of states, per eV and atom and averaged over about 0.1 eV, is highest (0.67) at the upper end of that range. Within 1.5 eV of the Fermi level it is lowest (0.13) at −0.15 eV."]}, "run_times": {"this_property": ["Our DFT code, r²SCAN single point with density of states, 2 runs (5 atoms, 500 k-points, 2,601-point k-mesh for the density of states): 57 to 64 s each on 4 vCPUs (Intel Xeon).", "Of these, the runs added for the analysis of the shells (methods run: r²SCAN) used 3.8 vCPU-minutes.", "Of these, the runs added for the analysis of the Fermi level (methods run: r²SCAN) used 4.3 vCPU-minutes.", "A calculation may also rest on runs that weren't added for it."]}}